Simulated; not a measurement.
{"formula": "Sr8Co3N8", "space_group": "C2/m", "property": "electric field gradients and quadrupole couplings", "method": {"name": "r²SCAN", "program": "dft", "known_error": "In our tests on 74 crystals, none a known magnet or with a U, 83 quadrupole couplings lay typically 10% from the measured ones, but small ones can be far off, and in four salts with nearly degenerate d orbitals Fe's Mössbauer splittings were mostly 1.6 to 3 times too large."}, "notes": ["The gradients are for atoms at rest. Vzz is the tensor's principal value of largest size. A coupling is the size of eQVzz/h, for the isotope's tabulated quadrupole moment Q (Stone, IAEA, INDC(NDS)-0833, 2021). A site's number counts its element's sites in the structure's order.", "The gradients are those of the magnetic state, whose order, uneven filling of the orbitals or slight distortion can give a site a gradient or an asymmetry that the structure's symmetry forbids. Where it makes a site's atoms differ, the largest is given. An NQR line leaves out the hyperfine field of that order, which would split it.", "The remaining notes are on the crystal's structure and ground state.", "r²SCAN can choose the wrong magnetic order, or give one to a crystal that really has none."], "caution": "Some of these results are doubtful; see the notes after them.", "values": {"sites": {"Sr1": {"Vzz_1e21_V_per_m2": -6.03, "asymmetry": 0.96, "isotope": "87Sr", "quadrupole_coupling_size_MHz": 44.5, "highest_NQR_line_MHz": 6.82}, "Sr2": {"Vzz_1e21_V_per_m2": 10.0, "asymmetry": 0.51, "isotope": "87Sr", "quadrupole_coupling_size_MHz": 73.8, "highest_NQR_line_MHz": 12.0}, "Sr3": {"Vzz_1e21_V_per_m2": 9.72, "asymmetry": 0.36, "isotope": "87Sr", "quadrupole_coupling_size_MHz": 71.7, "highest_NQR_line_MHz": 11.8}, "Sr4": {"Vzz_1e21_V_per_m2": 6.77, "asymmetry": 0.79, "isotope": "87Sr", "quadrupole_coupling_size_MHz": 49.9, "highest_NQR_line_MHz": 7.89}, "Co1": {"Vzz_1e21_V_per_m2": -17.2, "asymmetry": 0.09, "Vzz_axis": "towards a neighbouring N", "isotope": "59Co", "quadrupole_coupling_size_MHz": 174, "highest_NQR_line_MHz": 37.3}, "Co2": {"Vzz_1e21_V_per_m2": 9.46, "asymmetry": 0.19, "Vzz_axis": "along b", "isotope": "59Co", "quadrupole_coupling_size_MHz": 96.1, "highest_NQR_line_MHz": 20.5}, "N1": {"Vzz_1e21_V_per_m2": -1.12, "asymmetry": 0.05, "isotope": "14N", "quadrupole_coupling_size_MHz": 0.556, "highest_NQR_line_MHz": 0.424}, "N2": {"Vzz_1e21_V_per_m2": -2.03, "asymmetry": 0.66, "isotope": "14N", "quadrupole_coupling_size_MHz": 1.0, "highest_NQR_line_MHz": 0.918}, "N3": {"Vzz_1e21_V_per_m2": 1.57, "asymmetry": 0.97, "isotope": "14N", "quadrupole_coupling_size_MHz": 0.778, "highest_NQR_line_MHz": 0.772}, "N4": {"Vzz_1e21_V_per_m2": -1.79, "asymmetry": 0.73, "isotope": "14N", "quadrupole_coupling_size_MHz": 0.885, "highest_NQR_line_MHz": 0.825}}}, "structure": {"cell": {"a": 18.733, "b": 5.272, "c": 7.509, "beta": 105.66}, "sites": [["Sr", "4i", 0.0958, 0, 0.4567], ["Sr", "4i", 0.171, 0, 0.9786], ["Sr", "4i", 0.2998, 0, 0.6847], ["Sr", "4i", 0.4668, 0, 0.2394], ["Co", "2a", 0, 0, 0], ["Co", "4i", 0.3124, 0, 0.2948], ["N", "4i", 0.0263, 0, 0.79], ["N", "4i", 0.221, 0, 0.3333], ["N", "4i", 0.3214, 0, 0.064], ["N", "4i", 0.3945, 0, 0.4917]], "relaxed_in": "r²SCAN", "starting_structure": "a calculated one from the Materials Project"}, "ground_state": {"method": "r²SCAN", "program": "dft", "energy_above_hull_meV_per_atom": 0, "magnetic_order": "antiferromagnetic"}, "notes_on_the_results": {"notes": ["By Löwdin's projections, Co1's d orbitals hold 7.39 electrons, and dxy + dx²−y² − (dxz + dyz)/2 − dz² is +0.33, with z along the axis of Vzz; Co2's d orbitals hold 7.31 electrons, and dxy + dx²−y² − (dxz + dyz)/2 − dz² is −0.34, with z along the axis of Vzz. These counts move charge from anions to cations, so they compare only between sites with like neighbours, and to about 0.03 electron. A positive imbalance makes Vzz more positive, but uneven p orbitals, which aren't counted, often outweigh it.", "Where the asymmetry is near 1, Vzz's sign and axis say little.", "The remaining notes are on the crystal's structure and ground state.", "Calculated moments can open a gap as narrow as this crystal's in one that is really a metal, as r²SCAN's do in TaSe₂, though a real gap may also be wider."]}, "run_times": {"this_property": ["r²SCAN single point with electric field gradients (38 atoms, 60 k-points, spin-polarised): 79 s on 16 vCPUs (AMD EPYC).", "r²SCAN single point (38 atoms, 60 k-points, spin-polarised): 2.0 min on 16 vCPUs (AMD EPYC).", "Together these used 53 vCPU-minutes."]}}